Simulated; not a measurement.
{"formula": "V5W4Pd", "space_group": "P4/mmm", "property": "magnetic ordering temperature, exchange couplings and magnons", "method": {"name": "r²SCAN linear response, with a classical Monte Carlo", "program": "The DFT code and UppASD 6.0.2"}, "notes": ["The spins are turned slightly, with all the electrons free to relax, and the energy is mapped on E = −Σ J e·e over pairs of unit vectors, so a positive J favours parallel spins.", "The Curie–Weiss temperature is much rougher than an ordering temperature, and can have the wrong sign where couplings compete.", "A coupling's neighbours are the number of such pairs that an atom of its first site has, on average.", "An element's sites are numbered as they come in the structure.", "The values leave out spin–orbit coupling.", "The remaining notes are on the crystal's structure and ground state.", "r²SCAN can give a metal moments that are too large, or that the real one lacks, and can choose the wrong order."], "caution": "Some of these results are doubtful; see the notes after them.", "values": {"curie_temperature_K": 116, "mean_field_temperature_K": 179, "curie_weiss_temperature_K": 179, "model_keeps_the_order": true, "magnon_bandwidth_meV": 205, "mean_spins_with_what_they_induce_μB": {"V3": 0.74}, "chief_couplings": [{"pair": "V3–V3", "distance_Å": 3.07, "neighbours": 4, "J_meV": -0.11}, {"pair": "V3–V3", "distance_Å": 3.2, "neighbours": 1, "J_meV": 13.6}, {"pair": "V3–V3", "distance_Å": 4.35, "neighbours": 4, "J_meV": 3.5}, {"pair": "V3–V3", "distance_Å": 4.44, "neighbours": 4, "J_meV": 2.1}, {"pair": "V3–V3", "distance_Å": 5.4, "neighbours": 4, "J_meV": 4.1}, {"pair": "V3–V3", "distance_Å": 6.15, "neighbours": 4, "J_meV": -0.7}, {"pair": "V3–V3", "distance_Å": 12.86, "neighbours": 4, "J_meV": 0.45}]}, "structure": {"cell": {"a": 3.074, "c": 15.307}, "sites": [["V", "1a", 0, 0, 0], ["V", "2g", 0, 0, 0.2006], ["V", "2g", 0, 0, 0.3955], ["W", "2h", 0.5, 0.5, 0.0997], ["W", "2h", 0.5, 0.5, 0.3007], ["Pd", "1d", 0.5, 0.5, 0.5]], "relaxed_in": "r²SCAN", "starting_structure": "a calculated one from the Alexandria database"}, "ground_state": {"method": "r²SCAN", "program": "dft", "energy_above_hull_meV_per_atom": 44, "magnetic_order": "ferromagnetic", "kind_of_order_is_decided_in_this_method": false}, "notes_on_the_results": {"notes": ["In this calculation it is a metal. The moments on V2 (0.11 μB) and Pd (0.16 μB) count as induced, and not as spins. Induced moments are by Hirshfeld's partitioning.", "All of one atom's couplings add up to: V3 +46.3 meV. The model fades them out between 12 and 24 Å, and each sum is of the faded ones, though the chief couplings are given whole.", "In the model this order is stable against every small turn, so no spiral, canting or other order lies lower. But the DFT code, with all the couplings that its k-mesh gives and none faded out, warned that the order is unstable. So it is doubtful that the order holds, though the model keeps it.", "Moments this small change their size as they turn, which the model leaves out, so the temperatures may be wrong by a factor of two or more.", "The magnons are from linear spin-wave theory without anisotropy, and the stiffness D of ħω = Dq² is 183 meV Å², the geometric mean of three principal values that run from 110 to 460. That is an exchange stiffness A of 0.75 pJ/m. But the long waves depend too much on distant couplings for that to be given as a value. The higher magnons would be broadened by the electrons' spin flips. The model holds these small moments at a fixed size, so its magnons may be far off.", "The response is on a k-mesh of 648 points, with a smearing of 0.1 eV.", "A metal's distant couplings converge slowly. In our test on 142 metals of up to 16 atoms, by the force theorem, a k-mesh 1.5 times as fine, with the couplings faded out by 36 Å, changed the mean-field temperature by a median 1%. It changed those stiffnesses and magnon speeds that we would give as values by a median 3%, and one in ten by over 14%, and it reversed the order's stability against small turns in 9 of the metals.", "The remaining notes are on the crystal's structure and ground state.", "The magnetic order is undecided, since the lowest states are too close to rank with confidence."]}, "run_times": {"this_property": ["r²SCAN single point (10 atoms, 98 k-points, spin-polarised, light settings): 12 s on 4 vCPUs (AMD EPYC).", "r²SCAN single point with exchange couplings (10 atoms, 648 k-points, spin-polarised): 8.8 min on 8 vCPUs (Intel Xeon).", "UppASD, classical Heisenberg Monte Carlo temperature scan with the model's ground state and spin waves (2 spins and 809 couplings per cell, supercells of some thousands of spins): 6.8 min on 2 vCPUs (AMD EPYC).", "Together these used 85 vCPU-minutes."]}}